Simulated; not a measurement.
{"formula": "K4Na2Si6O15", "space_group": "C2/c", "property": "point defect", "of": {"defect": "F on O's site", "site": ["O", "8f", 0.1441, 0.1144, 0.6194]}, "method": {"name": "HSE06 supercell at one k-point, with the atoms held where r²SCAN left them after a search in PBEsol, and corrected for its size", "program": "VASP 6.6.1, with our DFT code for the band gap and the permittivities, and pydefect 0.10.1 for the correction"}, "notes": ["Only the nearest neighbours are listed, so longer bonds may be left out.", "The remaining notes are on the crystal's structure and ground state.", "The gap in r²SCAN is typically 20 to 30% too narrow, by our tests."], "caution": "Some of these results are doubtful; see the notes after them.", "values": {"host_band_gap_eV": 5.99, "stable_charges": [1, -1], "transition_levels": [{"charges": "+1/-1", "above_valence_band_eV": 5.03, "below_conduction_band_eV": 0.96}]}, "structure": {"cell": {"a": 19.759, "b": 7.329, "c": 12.685, "beta": 117.91}, "sites": [["K", "8f", 0.0634, 0.1257, 0.1686], ["K", "8f", 0.2479, 0.3167, 0.1634], ["Na", "8f", 0.0813, 0.4121, 0.5904], ["Si", "8f", 0.0665, 0.2463, 0.887], ["Si", "8f", 0.1507, 0.1076, 0.5007], ["Si", "8f", 0.1746, 0.4531, 0.3856], ["O", "4e", 0, 0.7249, 0.25], ["O", "8f", 0.0422, 0.3157, 0.9815], ["O", "8f", 0.0867, 0.0254, 0.8961], ["O", "8f", 0.1321, 0.3089, 0.435], ["O", "8f", 0.1441, 0.1144, 0.6194], ["O", "8f", 0.1457, 0.3434, 0.9021], ["O", "8f", 0.1596, 0.4164, 0.2545], ["O", "8f", 0.234, 0.04, 0.5144]], "relaxed_in": "r²SCAN", "starting_structure": "a measured one from the Crystallography Open Database"}, "ground_state": {"method": "r²SCAN", "program": "our DFT code", "energy_above_hull_meV_per_atom": 4, "magnetic_order": "none"}, "notes_on_the_results": {"notes": ["Charges from +1 to −1 were calculated, in a supercell of 108 atoms whose images lie 10.5 Å apart. There, at one mean-value k-point, away from Γ, VASP relaxed 14 defect structures with PBEsol, and then, with r²SCAN, the best at each charge that the defect held. A relaxation stops, often at its first step in the second functional, once it is predicted to gain under 4 meV more in the first or 8 meV in the second, and that gain is counted. One that runs out of steps may have up to 50 meV left. The size correction (after Kumagai and Oba) uses a static permittivity of 5.1 to 6.9 by axis. Of three sites it is on the one that is lowest at a charge of +1, by 1.75 and 1.75 eV in PBEsol. Its other charges were started only there, and on another site its levels may differ. Of the eight sites that O has, only three were calculated.", "VASP then ran HSE06 on three of the defect's structures and on the perfect cell, with the atoms held. Those are the states that were stable in r²SCAN or might become so, and the hybrid hasn't tested any other charge. The valence-band top is the perfect cell's highest level, moved by r²SCAN's step from its k-point to the true top, and the gap of 6.0 eV is HSE06's by our DFT code.", "As the Fermi level rises through the gap, the defect's charge goes from +1 to −1. (+1/−1) lies 5.03 eV above the valence-band top and 0.96 eV below the conduction-band bottom. It takes more than one electron at once (negative U), and there the charge 0 lies 0.41 eV higher.", "Counting from the valence-band top, the study from r²SCAN's energies, in the same gap, has (+1/−1) at 4.99 eV.", "At a charge of +1, it has 1 Si at 1.62 Å, where O had 1 Si at 1.57 Å, and lies 0.5 Å off the site. At a charge of −1, it has 1 Si at 2.21 Å, 3 K at 2.48 to 2.54 Å and 1 O at 2.67 Å, where O had 1 Si at 1.57 Å, 2 K at 2.63 Å and 1 O at 2.73 Å, and lies 1.4 Å off the site.", "HSE06 often makes so wide a gap too narrow, by a few tenths of an eV or, in the widest, by over 2 eV, so levels may lie further from one edge or both than is given, and one just inside the true gap may be missed."], "on_the_method": {"known_error": "Twenty donors' levels were 0.13 eV from measured ones on average, but the eight deeper than 0.1 eV were 0.3 off and the worst 1.2."}}, "run_times": {"this_property": ["Our DFT code, r²SCAN single point (54 atoms, 16 k-points): 23 s on 4 vCPUs (AMD EPYC).", "Our DFT code, HSE06 single point with band energies (54 atoms, 12 k-points, bands at 2 k-points): 6.3 min on 32 vCPUs (Intel Xeon).", "Our DFT code, r²SCAN single point with band energies (54 atoms, 30 k-points, bands at 4 k-points): 27 s on 4 vCPUs (Intel Xeon 6975P-C).", "Our DFT code, r²SCAN DFPT Γ-point phonons, permittivity and Born charges with their ground state (54 atoms, 16 k-points, further k-points of its own for the field's response): 2.1 min on 16 vCPUs (AMD EPYC).", "pydefect, finite-size charge corrections, 14 runs: 2 to 4 s each on 4 vCPUs, summing to 34 s.", "Its runs, timed or not, include those on the perfect crystal, and the semilocal search for the defect's structures."]}}